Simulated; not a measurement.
{"formula": "MnP2O8", "space_group": "C2/c", "property": "magnetic ordering temperature, exchange couplings and magnons", "method": {"name": "r²SCAN+U (U = 1.7 eV on Mn) fit to collinear orders' energies, with a classical Monte Carlo", "program": "The DFT code and UppASD 6.0.2", "known_error": "On oxides and fluorides with a U it was mostly too low, and came within a quarter of the measured ordering temperature for 7 of 9 in our first test but only 1 of 11 in a second, where it gave 0.1 to 2 times the measured one, and it was far too high for a ferromagnetic iodide."}, "notes": ["These values belong to the calculated collinear order, which may well not be the real one, and another order would have others.", "The couplings are from the energies of collinear orders, with the relaxed crystal held. 14 runs were made, in cells of up to 44 atoms. The k-meshes have 18 to 36 points.", "The model leaves out anisotropy, which can hold a collinear order against a small gain.", "The Curie–Weiss temperature is much rougher than an ordering temperature, and can have the wrong sign where couplings compete.", "A coupling's neighbours are the number of such pairs that an atom of its first site has, on average.", "With the same couplings, quantum spins S would have mean-field and Curie–Weiss temperatures (S + 1)/S times as large as these classical ones.", "With a U the couplings and magnons may still be too strong. Classical spins order too low, which can hide that in the temperature.", "The remaining notes are on the crystal's structure and ground state.", "In our tests on oxides, the gap in r²SCAN with a U missed measured ones by 0.5 eV on average, and was about as often too wide as too narrow.", "r²SCAN+U can choose the wrong magnetic order, or give one to a crystal that really has none."], "caution": "Some of these results are doubtful; see the notes after them.", "values": {"neel_temperature_K": null, "mean_field_temperature_K": null, "curie_weiss_temperature_K": -15, "model_keeps_the_order": false, "magnon_bandwidth_meV": null, "mean_spins_with_what_they_induce_μB": {"Mn": 3.0}, "chief_couplings": [{"pair": "Mn–Mn", "distance_Å": 4.78, "neighbours": 2, "spins": "opposed", "J_meV": -1.18}, {"pair": "Mn–Mn", "distance_Å": 5.04, "neighbours": 2, "spins": "half opposed", "J_meV": -0.35}, {"pair": "Mn–Mn", "distance_Å": 5.04, "neighbours": 2, "spins": "half opposed", "J_meV": -0.28}, {"pair": "Mn–Mn", "distance_Å": 6.74, "neighbours": 2, "spins": "parallel", "J_meV": -0.02}, {"pair": "Mn–Mn", "distance_Å": 7.28, "neighbours": 4, "spins": "half opposed", "J_meV": -0.01}, {"pair": "Mn–Mn", "distance_Å": 8.27, "neighbours": 4, "spins": "opposed", "J_meV": -0.03}]}, "structure": {"cell": {"a": 8.866, "b": 4.782, "c": 13.484, "beta": 107.4}, "sites": [["Mn", "4a", 0, 0, 0], ["P", "8f", 0.126, 0.4638, 0.3907], ["O", "8f", 0.0275, 0.2004, 0.3862], ["O", "8f", 0.0865, 0.4229, 0.7725], ["O", "8f", 0.0929, 0.3147, 0.9608], ["O", "8f", 0.2, 0.1099, 0.5863]], "relaxed_in": "r²SCAN+U (U = 1.7 eV on Mn)", "starting_structure": "a calculated one from the Alexandria database"}, "ground_state": {"method": "r²SCAN+U", "program": "dft", "energy_above_hull_meV_per_atom": 128, "magnetic_order": "antiferromagnetic"}, "notes_on_the_results": {"notes": ["They are fitted to E = −Σ J e·e over pairs of unit vectors, so a positive J favours parallel spins. There are 6 couplings, out to 8.3 Å, which take in those of longer bonds. The fit misses the energies by 0.00 meV per spin, where those energies span 3.1 meV per spin.", "All of one atom's couplings add up to: Mn +2.44 meV. In such a sum each counts as positive where it favours this order. In the model, parallel spins lie 3.1 meV per spin above this order, with the structure held.", "Cooled in UppASD, the model ends in a spiral or canted state, 0.05 meV per spin below this order. That gain is 3.7% of the cooled state's energy. In that state the Mn–Mn pairs at 5.04 Å that are parallel in this order have a mean cosine of +0.03, and the Mn–Mn pairs at 5.04 Å that are opposed in this order have a mean cosine of −0.06.", "In a classical Monte Carlo (UppASD) the cooled state orders at 2.0 K, against 9.8 K in mean field. Since that state isn't the collinear order that was calculated, neither of its temperatures is given as a value. In one direction its order has next to no stiffness, since its layers or chains are hardly coupled or since couplings cancel, and a lone layer or chain of such spins never quite orders. So the Monte Carlo's figure is only an estimate: the temperature at which the order spreads across the finite sample that was simulated, or across one of its layers. Whether and where the real crystal orders would depend on its anisotropy and on quantum fluctuations, which are left out."]}, "run_times": {"this_property": ["r²SCAN+U single point, 13 runs (spin-polarised): from 10 s (22 atoms, 36 k-points) to 20 s (44 atoms, 20 k-points) on 16 vCPUs (AMD EPYC), summing to 3.2 min.", "r²SCAN+U single point (22 atoms, 36 k-points, spin-polarised): 17 s on 4 vCPUs (AMD EPYC).", "UppASD, classical Heisenberg Monte Carlo temperature scan with the model's ground state (4 spins and 32 couplings per cell, supercells of some thousands of spins): 50 s on 16 vCPUs (AMD EPYC).", "Together these used 66 vCPU-minutes."]}}